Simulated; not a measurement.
{"property": "how strain changes a hop's barrier", "host": "rutile GeO2", "formula": "GeO2", "defect": "an interstitial Mo", "symbol": "Mo_i", "method": "Plane-wave PAW DFT, in a supercell of 144 sites with one k-point away from Γ, Gaussian smearing of 0.01 eV and no symmetry, at 0 K and without vibrations, dispersion or spin–orbit coupling. The starts are the lowest form and the highest saddle of the lowest path for long-range travel that a search with elastic bands had found in r²SCAN, without strain and with an older build. r²SCAN relaxed the atoms to 0.005 eV/Å without strain, and to 0.01 at each strain of the series. The saddle, to twice those forces, came from a minimum-mode search that tested its curvature and order once but not its ends, and was mostly followed by relaxations across that mode and our own Newton steps along it. HSE06 and PBEsol each moved the atoms again, without strain. Each method has its own lattice and elastic constants, and its cutoff's middle is 570 eV in r²SCAN, 510 eV in HSE06 and 510 eV in PBEsol. Each relaxed cell was searched for lower electronic states, with an open shell's net spin held. A strained one starts from the unstrained structure and magnetic order, so another form may come lower under strain. Dipoles come from the stress less the perfect supercell's, averaged over the defect's own symmetry. Charged formation energies have Kumagai and Oba's correction, with r²SCAN's static permittivity and its slope in the strain. Their dipoles take the band edge's own slope, in place of the program's estimated offset. A barrier is a plain difference of energies.", "known_error": "This kind missed its check against measurements. The main methods missed five measured migration volumes, all small, by 93% of their mean size on average. Only one was in a host with a gap, germanium, where r²SCAN has the right sign but over twice the size. No saddle's anisotropy was checked. A migration volume can depend on the supercell's size, mostly in oxides and Ge. In r²SCAN a larger supercell changed 13 of 77 migration volumes by over 10% and 0.5 Å³, with a median of 19% among those. Ten of them were among the 32 in oxides, and two among the five in Ge.", "definitions": "Strain and stress are positive in tension. The conventional cell's a lies along x and its b in the plane of x and y, and tensors are listed as xx, yy, zz, yz, xz and xy. The elastic dipole is minus the formation energy's slope in the strain, with the atoms' chemical potentials fixed. The relaxation volume is that energy's slope in the pressure, where 1 Å³ is 6.24 meV/GPa. It's the crystal's change of volume at a fixed number of sites. An atom's listed neighbours are only its nearest, and may leave out bonds that are over about a tenth longer. A charged defect's values depend on where its electrons go, and have the Fermi level tied to the valence band's top unless they name the conduction band. Where a strain splits either edge, dipoles and slopes take its mean. The barrier is the saddle's energy over the lowest form's, which needn't lie beside it, and leaves out the defect's formation. The migration dipole is the saddle's less the mean over the lowest form's orientations, and a positive migration volume means that pressure raises the barrier. Under biaxial strain the crystal is a film on the named plane with a free face, and under uniaxial stress a bar along the named direction with free sides, both by linear elasticity. Slopes are for the printed orientation under each equivalent plane or direction. The series takes at each sign the one that lowers the energy most, as if the defect could turn, and does so for the form and the saddle separately, so it gives the easiest copy of this hop, which needn't be enough for long-range travel. The barrier's slopes hold only while a strain splits the lowest form's orientations by less than kT.", "notes": ["In its lowest form the added Mo has taken a site of Ge, and the lattice nearby has made room for the Ge that it ousted.", "Another form lay within 0.15 eV of the lowest, and could fall below it under strain.", "This charge needn't be the stable one at a given Fermi level.", "The series changes the barrier by more than the margin at which the search met another saddle on this path. No such rival was strained, so at the larger strains this needn't be the barrier to travel.", "Without strain, one such path runs only along one line, or any equivalent one, and the search found none as low that spreads further.", "All the methods share a supercell and k-point that needn't have the host's symmetry. Where an unpaired electron has nearly equal orbitals to choose from, that can pick one or turn the dipole."], "host_crystal": {"space_group": "P4_2/mnm", "a_b_c_Å": {"r²SCAN": [4.412, 4.412, 2.87], "HSE06": [4.408, 4.408, 2.861], "PBEsol": [4.428, 4.428, 2.884]}, "volume_per_atom_Å3": {"r²SCAN": 9.31, "HSE06": 9.27, "PBEsol": 9.42}, "bulk_modulus_GPa": {"r²SCAN": 241, "HSE06": 244, "PBEsol": 220}, "elastic_constants_in_r²SCAN_GPa": {"C11": 324, "C12": 181, "C13": 177, "C33": 581, "C44": 157, "C66": 259}, "band_gap_eV": {"r²SCAN": 2.5, "HSE06": 3.85, "PBEsol": 1.58}, "gap_under_pressure_meV_per_GPa": {"r²SCAN": 51.4, "HSE06": 52.8, "PBEsol": 51.4}}, "lowest_form": {"charge": 2, "net_spin_μB": 2, "structure_in_r²SCAN": {"point_group_within_0.04_Å": "2", "in_words": "One Mo has 6 O at 1.97 to 1.99 Å, and lies on a site of Ge, which in the perfect crystal has 6 neighbours at a mean 1.89 Å. One Ge lies between the sites, with 3 O at 1.77 to 1.79 Å, 1 O at 2.02 Å and 1 Ge at 2.24 Å. A second has the same distances. A site of Ge, which in the perfect crystal has 6 neighbours at a mean 1.89 Å, is empty, with 6 O at 2.11 to 2.16 Å from its middle. The largest moments, in μB, are 1.50 on Mo.", "nearest_atoms_Å": ["Ge 0.26 1.09 0.75", "Ge -0.26 -1.09 0.75", "Mo 0.00 0.00 -2.21", "O -1.46 1.52 0.71", "O 1.46 -1.52 0.71", "O -1.03 -1.02 -0.86", "O 1.03 1.02 -0.86", "O -0.96 -0.97 2.39", "O 0.96 0.97 2.39", "O -0.91 -0.89 -3.71", "O 0.91 0.89 -3.71", "O -1.39 1.40 -2.15", "O 1.39 -1.40 -2.15", "O -1.22 -2.87 0.76", "O 1.21 2.87 0.76"]}, "Bader_charges_and_volumes_in_r²SCAN": "Mo +2.40 e and 9.7 Å³; Ge +1.95 e and 8.0 Å³; Ge +1.96 e and 8.0 Å³; the perfect host's Ge +2.61 e and 5.9 Å³; the perfect host's O -1.31 e and 11.0 Å³", "elastic_dipole_eV": {"r²SCAN": [44.9, 46.1, 53.6, 0.0, 0.0, -2.7], "HSE06": [44.8, 46.0, 53.6, 0.0, 0.0, -2.8], "PBEsol": [41.3, 41.3, 50.2, 0.0, 0.0, -2.6]}, "relaxation_volume_Å3": {"r²SCAN": 31.1, "HSE06": 30.6, "PBEsol": 31.0}, "relaxation_volume_with_the_Fermi_level_at_the_conduction_band_Å3": {"r²SCAN": 47.6, "HSE06": 47.5, "PBEsol": 47.4}}, "saddle": {"charge": 2, "net_spin_μB": 2, "structure_in_r²SCAN": {"point_group_within_0.04_Å": "1", "in_words": "One Mo lies between the sites, with 4 O at 1.92 to 2.12 Å, 1 O at 2.31 Å, 1 Ge at 2.35 Å and 2 Ge at 2.70 to 2.72 Å. One O has 2 Ge at 1.92 to 1.95 Å and 1 Mo at 1.92 Å, and lies 0.49 Å from a site of O, which in the perfect crystal has 3 neighbours at a mean 1.89 Å. The host's other largest moves are Ge by 0.42 Å, O by 0.41 Å, Ge by 0.40 Å and Ge by 0.35 Å. The largest moments, in μB, are 1.52 on Mo.", "nearest_atoms_Å": ["O -0.53 0.64 0.48", "Mo 0.53 -0.64 -0.48", "Ge -1.38 -0.55 1.72", "O 0.10 -2.38 -1.22", "Ge 0.93 1.93 0.31", "O 1.75 0.81 -1.17", "O 2.37 -1.52 0.14", "O 0.10 -1.87 1.43", "Ge -1.69 -0.64 -1.26", "Ge 0.98 -3.22 0.19"]}, "Bader_charges_and_volumes_in_r²SCAN": "Mo +1.79 e and 10.6 Å³; O -1.20 e and 9.7 Å³", "elastic_dipole_eV": {"r²SCAN": [39.5, 45.0, 29.7, 5.4, -3.7, -6.5], "HSE06": [39.4, 45.2, 29.2, 5.5, -3.6, -6.9], "PBEsol": [36.6, 40.8, 28.5, 5.3, -3.7, -5.1]}, "relaxation_volume_Å3": {"r²SCAN": 26.8, "HSE06": 26.6, "PBEsol": 27.1}, "relaxation_volume_with_the_Fermi_level_at_the_conduction_band_Å3": {"r²SCAN": 43.3, "HSE06": 43.5, "PBEsol": 43.5}}, "hop": {"largest_moves_between_its_ends": "Mo by (0.1, -0.1, 1.2) Å", "barrier_eV": {"r²SCAN": 1.88, "HSE06": 1.89, "PBEsol": 1.84}, "migration_dipole_eV": {"r²SCAN": [-6.0, -0.5, -23.8, 5.4, -3.7, -6.5], "HSE06": [-6.0, -0.2, -24.4, 5.5, -3.6, -6.9], "PBEsol": [-4.7, -0.5, -21.8, 5.3, -3.7, -5.1]}, "migration_volume_Å3": {"r²SCAN": -4.3, "HSE06": -4.0, "PBEsol": -3.9}, "slopes_of_the_barrier": {"meV_per_%_of_biaxial_strain": {"(0 0 1)": {"r²SCAN": -80, "HSE06": -87, "PBEsol": -83}}, "meV_per_%_of_strain_under_uniaxial_stress": {"[1 0 0]": {"r²SCAN": 19, "HSE06": 18, "PBEsol": 11}, "[0 1 0]": {"r²SCAN": -62, "HSE06": -66, "PBEsol": -52}}}, "classical_rates_with_an_assumed_prefactor_of_1e13_per_s": {"at_400_°C": {"log10_of_hops_per_s": {"r²SCAN": -1.1, "HSE06": -1.1, "PBEsol": -0.8}, "factor_at_1_GPa_of_pressure": {"r²SCAN": 1.6, "HSE06": 1.5, "PBEsol": 1.5}, "range_of_the_methods_in_decades": 0.4}}}, "agreement_of_the_methods": "Each of the defect's volumes and slopes has 3 methods. Of the 8 that aren't close to zero, they agree on every sign, and their range is a median 5% of the largest size.", "series_in_r²SCAN": {"hydrostatic_pressure": {"volume_change_%": [-1.5, 0.0, 1.5], "pressure_GPa": [3.79, 0.0, -3.44], "lowest_form": {"mean_distance_from_Mo_to_its_6_nearest_O_Å": [1.969, 1.977, 1.986]}, "saddle": {"mean_distance_from_Mo_to_its_4_nearest_O_Å": [1.997, 2.0, 2.003]}, "barrier_eV": [1.771, 1.879, 1.965]}, "biaxial_strain_on_(0 0 1)": {"strain_%": [-2.0, -1.0, 0.0, 1.0, 2.0], "stress_GPa": [-8.91, -4.21, 0.0, 3.72, 6.98], "volume_change_per_unit_strain": 1.39, "lowest_form": {"mean_distance_from_Mo_to_its_6_nearest_O_Å": [1.962, 1.969, 1.977, 1.985, 1.993]}, "saddle": {"mean_distance_from_Mo_to_its_4_nearest_O_Å": [1.99, 1.995, 2.0, 2.007, 2.014]}, "barrier_eV": [1.964, 1.939, 1.879, 1.776, 1.627]}, "uniaxial_stress_along_[1 0 0]_unless_another_is_named": {"strain_%": [-1.0, 0.0, 1.0], "stress_GPa": [-2.09, 0.0, 2.06], "volume_change_per_unit_strain": 0.37, "lowest_form": {"direction": ["[1 0 0]", null, "[0 1 0]"], "mean_distance_from_Mo_to_its_6_nearest_O_Å": [1.976, 1.977, 1.98]}, "saddle": {"direction": ["[1 0 0]", null, "[0 1 0]"], "mean_distance_from_Mo_to_its_4_nearest_O_Å": [1.998, 2.0, 2.001]}, "barrier_eV": [1.872, 1.879, 1.831]}}, "run_times": ["r²SCAN relaxation and search for lower states of the perfect supercell, in the DFT code (144 atoms): 155 s on 8 vCPUs (Intel Xeon).", "r²SCAN relaxation and search for lower states, in the DFT code (145 atoms): 466 s on 8 vCPUs (AMD EPYC).", "r²SCAN relaxations and searches for lower states under strain of the perfect supercell, in the DFT code, 4 runs (144 atoms): 183 to 333 s each on 8 vCPUs (AMD EPYC).", "r²SCAN relaxations and searches for lower states under strain, in the DFT code (145 atoms): 2,097 s on 8 vCPUs (AMD EPYC).", "r²SCAN saddle search and search for lower states, in the DFT code (145 atoms): 2,809 s on 8 vCPUs (Intel Xeon).", "r²SCAN saddle searches and searches for lower states under strain, in the DFT code (145 atoms): 3,653 s on 8 vCPUs (Intel Xeon).", "HSE06 relaxation and search for lower states of the perfect supercell, in the DFT code (144 atoms): 21 s on one H200.", "HSE06 relaxation and search for lower states, in the DFT code (145 atoms): 36 s on one H100.", "HSE06 saddle search and search for lower states, in the DFT code (145 atoms): 36 s on one H100.", "PBEsol relaxation and search for lower states of the perfect supercell, in the DFT code (144 atoms): 51 s on 8 vCPUs (AMD EPYC).", "PBEsol relaxation and search for lower states, in the DFT code (145 atoms): 248 s on 8 vCPUs (AMD EPYC 9755).", "PBEsol saddle search and search for lower states, in the DFT code (145 atoms): 295 s on 8 vCPUs (AMD EPYC 9755)."]}